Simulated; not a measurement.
{"formula": "C24H26Cd2N4O10", "space_group": "P-1", "property": "surface energy and band edges", "of": {"face": "(0 0 1)", "terminations": ["H (out of CH2), with O at 0.66 Å, half a plane of H at 1.05 Å, H at 1.50 Å, H at 1.85 Å, CHN at 1.97 Å, C at 2.27 Å, 2 C at 2.41 Å, H (out of HO) at 2.73 Å and C2HN at 2.95 Å beneath it as cut", "O (out of HO), with CO at 1.01 Å, half a plane of H at 1.66 Å, H at 1.91 Å, CH2 at 2.38 Å, 2 C at 2.54 Å, CH (out of CH2) at 2.69 Å and O at 3.04 Å beneath it as cut"]}, "method": {"name": "r²SCAN+rVV10 on a slab", "program": "dft"}, "notes": ["The cut isn't flat, but goes round some atoms.", "The cut breaks 2.7 Cd–O (2.28 to 2.29 Å) bonds per nm², besides 2.7 H···O (1.82 to 1.94 Å) hydrogen bonds, for the two new faces together.", "The slab's two sides differ, so its energy and stress are their means, and any pair of numbers is in the order of the terminations.", "The slab is bare and stoichiometric. A learned potential (PET-OMat) chose its cut.", "The remaining notes are on the crystal's structure and ground state.", "The gap in r²SCAN+rVV10 is typically 20 to 30% too narrow, by our tests."], "caution": "Some of these results are doubtful; see the notes after them.", "values": {"mean_surface_energy_J_per_m2": null, "ionisation_energy_eV": null, "electron_affinity_eV": null}, "structure": {"cell": {"a": 7.979, "b": 9.262, "c": 9.479, "alpha": 62.88, "beta": 92.73, "gamma": 85.02}, "sites": [["N", "2i", 0.0522, 0.285, 0.2156], ["N", "2i", 0.1795, 0.6862, 0.6749], ["H", "2i", 0.0466, 0.6043, 0.1006], ["H", "2i", 0.0161, 0.2471, 0.6651], ["H", "2i", 0.0755, 0.5474, 0.3061], ["H", "2i", 0.1276, 0.3699, 0.7981], ["H", "2i", 0.1611, 0.9771, 0.221], ["H", "2i", 0.1612, 0.3162, 0.1595], ["H", "2i", 0.1883, 0.881, 0.0152], ["H", "2i", 0.3734, 0.9571, 0.5438], ["H", "2i", 0.3451, 0.1137, 0.8924], ["H", "2i", 0.3761, 0.0361, 0.1007], ["H", "2i", 0.3944, 0.3936, 0.9809], ["H", "2i", 0.3923, 0.4544, 0.1104], ["H", "2i", 0.3563, 0.8291, 0.9248], ["Cd", "2i", 0.3761, 0.5852, 0.5731], ["C", "2i", 0.0128, 0.4478, 0.7883], ["C", "2i", 0.0126, 0.8612, 0.7303], ["C", "2i", 0.0437, 0.9943, 0.2669], ["C", "2i", 0.0503, 0.6144, 0.7492], ["C", "2i", 0.0552, 0.1312, 0.6681], ["C", "2i", 0.1603, 0.8426, 0.6617], ["C", "2i", 0.2051, 0.1144, 0.6016], ["C", "2i", 0.2587, 0.9698, 0.596], ["C", "2i", 0.3085, 0.2538, 0.5394], ["C", "2i", 0.3257, 0.8572, 0.0213], ["C", "2i", 0.387, 0.7126, 0.1804], ["C", "2i", 0.4046, 0.0095, 1.0024], ["O", "2i", 0.2667, 0.3716, 0.5691], ["O", "2i", 0.327, 0.404, 0.0599], ["O", "2i", 0.3368, 0.716, 0.302], ["O", "2i", 0.4309, 0.2451, 0.4628], ["O", "2i", 0.4888, 0.5967, 0.1829]], "relaxed_in": "r²SCAN+rVV10", "starting_structure": "a measured one from the Crystallography Open Database", "slab": {"atoms": 198, "thickness_A": 25.2, "surface_cell": {"a": 7.98, "b": 9.26, "gamma": 85.0}}}, "ground_state": {"method": "r²SCAN+rVV10", "program": "dft", "energy_above_hull_meV_per_atom": 116, "magnetic_order": "none"}, "notes_on_the_results": {"notes": ["As cut, the slab has an electric field inside, from a polar cut or from charge that passes between its sides, and it wasn't relaxed. Another termination of this face needn't have one. Such a field tilts a slab's levels, and makes its energy depend on its thickness. So its figures are unreliable, and none is given as a value."], "on_the_method": {"known_error": "None applies, since it gives no value."}}, "run_times": {"this_property": ["The learned potential PET-OMat, first guess at the structure, which DFT may not use (66 atoms): 43 s on 4 vCPUs (Intel Xeon).", "The learned potential PET-OMat, screening and relaxations of candidate slabs, 8 runs: from 10 s (at most 128 atoms) to 24 min (at most 200 atoms, 12 faces) on 16 vCPUs, summing to 61 min.", "r²SCAN+rVV10 relaxation in a fixed cell, 6 runs (cell with vacuum): from 81 s (132 atoms, 6 k-points, 16 steps) to 3.7 min (198 atoms, 4 k-points, 14 steps) on 16 vCPUs, summing to 15 min.", "r²SCAN+rVV10 single point, 17 runs: from 10 s (66 atoms, 36 k-points) to 10 min (198 atoms, 42 k-points, cell with vacuum) on 16 vCPUs, summing to 30 min.", "r²SCAN+rVV10 single point with band energies, 5 runs: from 10 s (66 atoms, 8 k-points, bands at 1 k-point) to 4.0 min (264 atoms, 6 k-points, bands at 14 k-points, cell with vacuum) on 16 vCPUs, summing to 9.6 min.", "HSE06 single point with band energies (66 atoms, 8 k-points, bands at 4 k-points): 24 s on 16 vCPUs (AMD EPYC).", "HSE06 single point, 2 runs (cell with vacuum): 89 s (198 atoms, 2 k-points) and 1.9 min (132 atoms, 4 k-points) on 16 vCPUs.", "Together these used 32 vCPU-hours.", "These runs were for 5 cuts of its faces together."]}}